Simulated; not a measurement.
{"formula": "Ca3Ge", "space_group": "Cmcm", "property": "Bader charges", "method": {"name": "r²SCAN, with Bader's analysis of the density", "program": "our DFT code", "known_error": "In our tests on over 100 crystals, our DFT code's and VASP's mean charges of an element differed by 0.01 e in the median, and by about 0.3 e at most, in perchlorates, where our DFT code's match a calculation with all the electrons."}, "notes": ["A Bader charge is not an oxidation state: in a salt it's usually smaller, and in an alloy it also counts how the atoms share the space.", "Our own script averages the atoms' charges, and gives any maximum of the density on a bond between two like atoms of a non-metal or metalloid to those atoms.", "Electrons between the atoms, as in an electride, count as an atom's unless the density has a maximum there."], "caution": "Some of these results are doubtful; see the notes after them.", "values": {"mean_charges_e": {"Ca": null, "Ge": -2.76}, "mean_basin_volumes_Å3": {"Ca": 21.6, "Ge": 54.4}, "electrons_outside_the_atoms_per_formula_unit": null}, "structure": {"cell": {"a": 4.398, "b": 12.937, "c": 9.248}, "sites": [["Ca", "4c", 0, 0.0767, 0.25], ["Ca", "8f", 0, 0.3501, 0.0647], ["Ge", "4c", 0, 0.745, 0.25]], "relaxed_in": "r²SCAN", "starting_structure": "a calculated one from the Alexandria database"}, "ground_state": {"method": "r²SCAN", "program": "our DFT code", "energy_above_hull_meV_per_atom": 81, "magnetic_order": "none"}, "notes_on_the_results": {"notes": ["The density has maxima away from the nuclei, whose 0.59 electrons per formula unit belong to no atom.", "Some are so faint that a small change of the density could remove them. Ca has +1.12 e with them and about +0.92 without, so its charge is not settled.", "The basins leave out 9% of the cell, where the density is under 0.001 electrons per bohr³ or belongs to no atom."]}, "run_times": {"this_property": ["Our DFT code, r²SCAN single point with Bader charges (8 atoms, 400 k-points): 33 s on 4 vCPUs (AMD EPYC)."]}}